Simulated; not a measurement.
{"formula": "MgTiAu2", "space_group": "Pmmm", "property": "plasma frequency and Fermi velocity", "method": {"name": "r²SCAN", "program": "The DFT code and BoltzTraP2 26.3.1", "known_error": "In our tests on 28 metals, its plasma frequencies missed the measured ones by 13% in the median and were mostly too high, most of all in the magnets Fe and FeSn, at 1.7 and 2.6 times the measured."}, "notes": ["BoltzTraP2 interpolated the bands from 660 irreducible k-points. The sums over the Fermi surface are at 300 K, without spin–orbit coupling. The plasma frequency is Drude's, unscreened. All electrons are taken to have one mean free path λ, which isn't calculated. Correlations that make electrons heavier are left out.", "These are the figures of the magnetic order that is given, and can change much with that order.", "The remaining notes are on the crystal's structure and ground state.", "r²SCAN can give a metal moments that are too large, or that the real one lacks, and can choose the wrong order."], "caution": "The crystal's structure or ground state is in some doubt; see the notes after the results.", "structure": {"cell": {"a": 3.1, "b": 6.357, "c": 6.989}, "sites": [["Mg", "2m", 0, 0.2345, 0], ["Ti", "2n", 0, 0.279, 0.5], ["Au", "2s", 0.5, 0, 0.2782], ["Au", "2t", 0.5, 0.5, 0.2302]], "relaxed_in": "r²SCAN", "starting_structure": "a calculated one from the Alexandria database"}, "values": {"plasma_frequency_eV": 5.12, "rms_fermi_velocity_1e5_m_per_s": 5.81, "resistivity_times_mean_free_path_1e-16_ohm_m2": 11.9, "lowest_plasma_frequency_eV": 4.11, "highest_plasma_frequency_eV": 5.72, "resistivity_times_mean_free_path_along_best_axis_1e-16_ohm_m2": 9.55, "resistivity_times_mean_free_path_along_worst_axis_1e-16_ohm_m2": 16.9, "spin_polarisation_of_current_percent": -24}, "ground_state": {"method": "r²SCAN", "program": "dft", "energy_above_hull_meV_per_atom": 22, "magnetic_order": "ferromagnetic", "kind_of_order_is_decided_in_this_method": false}, "notes_on_the_results": {"notes": ["The plasma frequency is 5.72 eV along a, 5.39 along b and 4.11 along c, with a root mean square of 5.12.", "The resistivity times λ is 9.55 × 10⁻¹⁶ Ω m² along a, 11.3 along b and 16.9 along c, with a harmonic mean of 11.9.", "The mean plasma frequency is 3.15 eV for the majority spin and 4.03 eV for the minority spin, which add in squares. In these sums the two spins have 0.30 and 0.21 states per eV and atom, with root-mean-square velocities of 4.65 and 7.16 × 10⁵ m/s. With one relaxation time, the current's spin polarisation is 24%, in favour of the minority spin.", "The remaining notes are on the crystal's structure and ground state.", "The crystal's relaxation began in space group P4/mmm with 4 atoms in the primitive cell, and didn't keep that symmetry.", "The magnetic order is undecided, since the lowest states are too close to rank with confidence."]}, "run_times": {"this_property": ["r²SCAN single point with band energies, 5 runs (8 atoms, 660 k-points, spin-polarised): from 13 s to 28 s (both of those: bands at 320 k-points) on 16 vCPUs (AMD EPYC), summing to 89 s.", "BoltzTraP2, band interpolation and Boltzmann transport, 3 runs (8 atoms, 12 bands): from 14 s (108 irreducible k-points) to 20 s (660 irreducible k-points) on 4 vCPUs (AMD EPYC), summing to 53 s.", "Together these used 27 vCPU-minutes."]}}